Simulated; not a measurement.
{"material": "amorphous SiO₂/largely crystalline HfO₂ with an oxide layer of Nb, at 10.9×10¹⁴ cations/cm²", "family": "thinner and thicker dipole layers between amorphous silica and largely crystalline hafnia", "design": {"dopant": "Nb", "codopant": null, "share": 50, "cations": 12}, "added_cations_1e14_per_cm2": {"Nb": 10.88}, "method": "Learned potentials made this structure. NEP89 quenched the two films, and PET-MAD relaxed them, and then, with every mass set to 25 u, melted the middle of the stack at 5000 K, held it at 3200 K for 4.5 ps, cooled it to 1400 K in 9 ps and then to 100 K, and relaxed it. r²SCAN at 500 eV (PAW, Γ point, dipole correction) then relaxed it for up to 12 steps, towards 0.12 eV/Å. Atoms tagged 0 stayed where the potentials put them, and those tagged 2 moved as one body. The undoped stacks' and crystalline oxides' values were calculated beforehand in the DFT code, with the same PAW files. A threshold shift is the vacuum step of a blank, which is the same stack with a layer of HfO₂, less this stack's. The blank's layer has as many cations as this one. What HSE06 adds to the blank is taken from a blank with eight. No cell was tested for whether bonds still join the silica to the hafnia.", "check_against_measurements": "At this dose the method failed its check. With La, Al and Y, mean shifts from the blank were 0.37 V off, where predicting no shift gives 0.29, though the three came out in the measured order. From the stack with no layer, which wasn't the check's zero, they were 0.20 V off. The measured values were interpolated or scaled from other doses, and the other elements and quantities are unchecked at this one. No measured shift was compared for Nb.", "limits": "There is no silicon channel, gate metal or fixed charge, and the layer was put at the interface by hand. The potentials have no explicit long-range electrostatics. PET-MAD's energies favour large dipoles more than r²SCAN's do, so it probably exaggerates differences between layers. The slab's free faces can set its gap. The melt's height is fixed by an assumed volume for each oxide, which the added thickness mostly repeats.", "note": "This is one small glass. Its step scatters from glass to glass by 0.6 to 1.2 V, depending on the layer, so only the mean of many is a prediction. A state's shares are as the DFT code divides it among the atoms, and another division would give other shares.", "zero_of_the_shifts": "The blank only adds HfO₂ to HfO₂, which should shift nothing, yet its vacuum step lies 0.41 ± 0.05 V from that of the stack with no layer, for an unknown cause. So the zero of these shifts is unsure by about that much, and those from the blank were mostly more negative than the measured ones.", "threshold_shift_of_all_cells_V": {"mean": -0.447, "standard_error": 0.063, "cells": 127, "mean_from_the_stack_with_no_layer": -0.03}, "r2SCAN": {"vacuum_step_hafnia_less_silica_eV": -0.967, "slab_gap_eV": 2.575, "highest_filled_state_shares": {"O": 0.96, "Si": 0.0, "Hf": 0.04, "Nb": 0.0}, "lowest_empty_state_shares": {"O": 0.3, "Si": 0.0, "Hf": 0.02, "Nb": 0.68}, "threshold_shift_V": -0.826, "largest_force_left_eV_per_angstrom": 0.096, "dopants": {"Nb": {"effective_coordination_number": 4.88, "oxygen_bond_angstrom": 1.931, "share_of_its_oxygens_on_Si": 0.17, "share_of_its_oxygens_on_Hf": 0.57}}, "Si_O_Si_bridges": 43, "oxygens_on_one_Si": 10, "O_O_bonds": 0}, "structure_from_the_learned_potentials": {"cell_angstrom": [10.5, 10.5, 31.0], "elements": "O O O O O O Si Si Si O O O Si O Si Si Si Si O O O O O Si O O O Si O O Si O O O Si O O O Si O O Si O O O O O Si Si O Si O O O O O Si O O Si O Si O Si Si Si O O Si O O O O Hf Hf O Hf Hf O O Hf O O O Hf O O O O O O O Hf O Hf O O O O O Hf Hf O O O Hf Hf Hf O Hf O Hf O O O Hf O Hf O O O O O Hf O O O O O Hf O O Hf O Hf O O O Hf O O Hf Hf O O Nb O O O Nb O Nb O O O O Nb O Nb O O Nb O Nb O O Nb O Nb O O O O O O O O O O Nb O O Nb Nb O O", "tags": "110011000000110100011000011101011011011011000001000010111000010101010111122221121222212121222121212221222112111121121212212111122212111111112212111111111111111111111111111111111111111111", "positions_angstrom": [[0.881, 6.414, 11.254], [3.241, 5.468, 10.568], [2.245, 6.961, 5.831], [9.739, 0.756, 5.044], [0.18, 1.406, 10.611], [6.577, 10.076, 10.325], [4.377, 3.445, 6.612], [8.325, 4.834, 6.393], [2.793, 5.748, 6.759], [3.972, 4.904, 5.98], [1.731, 2.239, 8.682], [9.006, 8.667, 5.372], [4.145, 10.232, 13.754], [2.676, 9.725, 14.211], [6.05, 4.673, 8.62], [4.541, 7.605, 12.287], [5.438, 9.182, 6.449], [8.047, 7.608, 6.169], [8.058, 1.578, 6.815], [2.574, 2.395, 11.125], [4.407, 7.717, 10.632], [2.16, 9.079, 7.582], [0.265, 2.458, 6.621], [9.608, 6.411, 8.404], [4.755, 3.789, 8.173], [6.962, 3.721, 9.581], [0.134, 0.001, 14.545], [0.142, 10.343, 10.969], [3.973, 8.956, 5.773], [0.433, 3.958, 10.576], [6.451, 1.424, 6.693], [8.382, 1.018, 17.829], [7.398, 4.294, 14.174], [10.213, 9.863, 7.251], [10.157, 5.336, 11.093], [1.937, 5.024, 13.142], [1.187, 9.284, 5.174], [5.596, 6.041, 9.268], [4.008, 1.658, 11.267], [9.506, 5.06, 7.505], [9.273, 5.971, 9.9], [2.302, 5.914, 11.812], [5.422, 9.258, 8.092], [1.712, 4.614, 7.231], [3.032, 2.526, 6.499], [6.487, 8.022, 6.042], [5.645, 2.652, 5.981], [4.077, 6.491, 9.561], [9.346, 2.083, 5.955], [3.34, 6.514, 8.072], [2.411, 8.58, 6.046], [6.914, 4.845, 7.239], [4.932, 9.114, 12.818], [8.411, 7.38, 7.778], [0.58, 9.463, 9.702], [7.75, 7.78, 12.548], [1.23, 2.559, 10.226], [0.404, 7.352, 8.175], [8.251, 6.157, 5.456], [1.647, 2.975, 7.253], [6.047, 0.08, 5.889], [1.16, 9.587, 13.681], [5.942, 1.275, 8.226], [6.622, 3.479, 11.138], [10.173, 9.781, 5.63], [5.528, 0.01, 9.182], [8.738, 3.546, 5.471], [4.236, 0.565, 10.07], [0.667, 8.96, 8.195], [5.158, 2.796, 11.261], [1.22, 10.012, 12.14], [0.56, 0.645, 17.256], [5.688, 7.09, 21.804], [2.009, 4.401, 24.423], [9.006, 4.394, 24.429], [0.257, 0.259, 24.132], [0.262, 6.984, 25.525], [7.326, 8.3, 21.833], [5.48, 9.596, 22.269], [7.26, 5.51, 24.145], [5.315, 0.267, 20.476], [7.26, 0.261, 24.139], [5.512, 5.84, 25.956], [0.242, 2.981, 23.941], [3.758, 1.731, 25.524], [3.449, 6.547, 21.046], [2.007, 0.591, 25.942], [0.908, 3.158, 17.374], [5.506, 3.029, 25.909], [2.002, 9.345, 22.256], [2.017, 8.284, 25.888], [3.776, 8.233, 23.936], [0.253, 1.732, 25.524], [0.128, 5.32, 20.216], [3.767, 6.986, 25.524], [7.145, 1.492, 20.298], [9.013, 8.281, 25.902], [0.057, 5.983, 15.499], [2.013, 5.844, 25.948], [2.001, 3.031, 25.891], [5.512, 9.646, 24.42], [0.248, 10.031, 21.376], [9.009, 0.586, 25.949], [3.762, 0.261, 24.13], [5.517, 8.282, 25.899], [7.135, 2.945, 21.84], [7.388, 9.662, 12.061], [5.512, 4.395, 24.432], [5.233, 1.73, 21.982], [7.922, 9.625, 18.485], [1.998, 4.244, 22.203], [5.43, 5.482, 20.677], [5.504, 0.586, 25.947], [1.405, 3.209, 19.805], [1.21, 7.765, 19.815], [7.256, 1.732, 25.531], [9.947, 1.252, 21.653], [9.008, 9.645, 24.422], [3.742, 1.592, 19.914], [9.015, 5.839, 25.953], [3.766, 2.982, 23.943], [6.882, 9.343, 20.157], [3.764, 5.508, 24.14], [2.121, 1.713, 18.469], [1.314, 0.112, 19.632], [5.659, 4.258, 22.329], [6.036, 2.759, 17.838], [9.0, 3.029, 25.907], [7.254, 2.979, 23.946], [2.01, 9.65, 24.416], [9.038, 9.338, 22.299], [0.259, 5.507, 24.139], [3.785, 8.344, 21.812], [9.583, 9.238, 19.646], [0.203, 3.031, 21.684], [8.925, 3.869, 22.288], [5.714, 2.361, 14.869], [4.816, 10.326, 15.244], [2.174, 5.277, 20.309], [6.941, 4.08, 20.105], [0.256, 8.232, 23.939], [7.265, 6.986, 25.531], [9.687, 7.108, 19.591], [7.266, 8.23, 23.941], [9.414, 2.967, 19.781], [7.431, 5.981, 13.107], [5.515, 6.63, 13.1], [4.066, 1.013, 12.784], [7.649, 2.613, 12.051], [7.42, 2.37, 13.968], [0.469, 8.339, 17.156], [3.536, 2.653, 21.725], [8.835, 2.002, 15.18], [2.582, 5.511, 18.315], [9.229, 5.364, 12.413], [7.15, 0.493, 13.508], [1.593, 9.05, 18.436], [8.648, 3.766, 17.566], [9.269, 7.271, 16.402], [8.739, 9.377, 16.368], [4.742, 4.916, 16.233], [4.553, 9.49, 16.956], [6.672, 4.986, 11.704], [10.35, 4.112, 18.467], [0.696, 8.057, 13.954], [2.026, 1.712, 22.011], [1.503, 6.402, 14.473], [9.197, 9.997, 11.528], [4.944, 3.104, 16.41], [3.382, 2.392, 16.952], [3.194, 8.098, 17.849], [8.224, 7.628, 18.064], [2.983, 7.188, 12.642], [8.099, 6.809, 15.136], [2.951, 10.417, 17.636], [8.288, 6.846, 20.907], [5.214, 7.813, 16.573], [3.958, 9.358, 20.152], [2.839, 6.606, 15.622], [4.021, 6.33, 17.394], [3.891, 4.113, 20.42], [5.857, 10.226, 18.046], [7.726, 2.675, 18.787], [9.678, 0.526, 16.1], [5.245, 6.094, 18.747], [9.929, 5.957, 17.885]]}, "structure_after_r2SCAN": {"cell_angstrom": [10.5, 10.5, 31.0], "elements": "O O O O O O Si Si Si O O O Si O Si Si Si Si O O O O O Si O O O Si O O Si O O O Si O O O Si O O Si O O O O O Si Si O Si O O O O O Si O O Si O Si O Si Si Si O O Si O O O O Hf Hf O Hf Hf O O Hf O O O Hf O O O O O O O Hf O Hf O O O O O Hf Hf O O O Hf Hf Hf O Hf O Hf O O O Hf O Hf O O O O O Hf O O O O O Hf O O Hf O Hf O O O Hf O O Hf Hf O O Nb O O O Nb O Nb O O O O Nb O Nb O O Nb O Nb O O Nb O Nb O O O O O O O O O O Nb O O Nb Nb O O", "tags": "110011000000110100011000011101011011011011000001000010111000010101010111122221121222212121222121212221222112111121121212212111122212111111112212111111111111111111111111111111111111111111", "positions_angstrom": [[0.915, 6.377, 11.23], [3.292, 5.421, 10.509], [2.245, 6.961, 5.831], [9.739, 0.756, 5.044], [0.225, 1.394, 10.657], [6.596, 10.101, 10.3], [4.377, 3.445, 6.612], [8.325, 4.834, 6.393], [2.793, 5.748, 6.759], [3.972, 4.904, 5.98], [1.731, 2.239, 8.682], [9.006, 8.667, 5.372], [4.163, 10.174, 13.691], [2.73, 9.582, 14.171], [6.05, 4.673, 8.62], [4.546, 7.568, 12.239], [5.438, 9.182, 6.449], [8.047, 7.608, 6.169], [8.058, 1.578, 6.815], [2.613, 2.422, 11.097], [4.392, 7.716, 10.59], [2.16, 9.079, 7.582], [0.265, 2.458, 6.621], [9.608, 6.411, 8.404], [4.755, 3.789, 8.173], [6.974, 3.694, 9.532], [0.224, -0.011, 14.437], [0.19, 10.323, 10.976], [3.973, 8.956, 5.773], [0.448, 3.946, 10.54], [6.451, 1.424, 6.693], [8.392, 0.901, 17.611], [7.426, 4.223, 14.092], [10.213, 9.863, 7.251], [10.175, 5.316, 11.068], [2.002, 4.915, 13.034], [1.187, 9.284, 5.174], [5.623, 6.053, 9.254], [4.014, 1.622, 11.233], [9.506, 5.06, 7.505], [9.282, 5.976, 9.898], [2.346, 5.847, 11.742], [5.422, 9.258, 8.092], [1.712, 4.614, 7.231], [3.032, 2.526, 6.499], [6.487, 8.022, 6.042], [5.645, 2.652, 5.981], [4.098, 6.487, 9.53], [9.346, 2.083, 5.955], [3.34, 6.514, 8.072], [2.411, 8.58, 6.046], [6.914, 4.845, 7.239], [4.962, 9.068, 12.762], [8.411, 7.38, 7.778], [0.593, 9.47, 9.688], [7.739, 7.708, 12.41], [1.251, 2.549, 10.226], [0.404, 7.352, 8.175], [8.251, 6.157, 5.456], [1.647, 2.975, 7.253], [6.047, 0.08, 5.889], [1.212, 9.507, 13.624], [5.942, 1.275, 8.226], [6.66, 3.414, 11.085], [10.173, 9.781, 5.63], [5.528, 0.008, 9.17], [8.738, 3.546, 5.471], [4.216, 0.528, 10.037], [0.667, 8.96, 8.195], [5.216, 2.702, 11.243], [1.309, 9.94, 12.086], [0.566, 0.443, 17.152], [5.694, 6.949, 21.549], [2.014, 4.242, 24.167], [9.011, 4.236, 24.173], [0.262, 0.1, 23.876], [0.267, 6.825, 25.269], [7.336, 8.148, 21.593], [5.493, 9.452, 22.018], [7.265, 5.351, 23.889], [5.342, 0.126, 20.225], [7.265, 0.102, 23.882], [5.516, 5.682, 25.7], [0.246, 2.822, 23.685], [3.763, 1.572, 25.268], [3.463, 6.418, 20.794], [2.012, 0.432, 25.686], [0.886, 2.992, 17.106], [5.511, 2.87, 25.653], [2.023, 9.207, 22.009], [2.022, 8.125, 25.632], [3.781, 8.074, 23.68], [0.258, 1.574, 25.268], [0.13, 5.186, 19.964], [3.772, 6.827, 25.268], [7.179, 1.364, 20.047], [9.018, 8.123, 25.646], [0.022, 5.838, 15.314], [2.018, 5.686, 25.692], [2.005, 2.872, 25.635], [5.517, 9.487, 24.164], [0.26, 9.91, 21.164], [9.014, 0.427, 25.693], [3.766, 0.102, 23.874], [5.522, 8.124, 25.643], [7.131, 2.794, 21.595], [7.431, 9.612, 12.004], [5.517, 4.236, 24.176], [5.258, 1.585, 21.729], [7.953, 9.513, 18.276], [1.997, 4.114, 21.947], [5.412, 5.345, 20.44], [5.508, 0.427, 25.691], [1.393, 3.088, 19.547], [1.227, 7.632, 19.591], [7.261, 1.573, 25.275], [9.965, 1.14, 21.38], [9.013, 9.486, 24.166], [3.762, 1.47, 19.667], [9.02, 5.68, 25.697], [3.771, 2.823, 23.687], [6.935, 9.222, 19.942], [3.769, 5.349, 23.884], [2.135, 1.59, 18.252], [1.372, -0.022, 19.46], [5.644, 4.102, 22.071], [6.06, 2.634, 17.535], [9.004, 2.87, 25.651], [7.259, 2.82, 23.69], [2.015, 9.491, 24.16], [9.045, 9.202, 22.043], [0.263, 5.348, 23.883], [3.797, 8.213, 21.561], [9.638, 9.128, 19.395], [0.194, 2.925, 21.439], [8.913, 3.737, 22.03], [5.714, 2.308, 14.584], [4.86, 10.312, 15.157], [2.172, 5.162, 20.073], [6.921, 3.932, 19.848], [0.261, 8.073, 23.683], [7.269, 6.827, 25.275], [9.707, 6.98, 19.358], [7.271, 8.072, 23.685], [9.411, 2.867, 19.53], [7.429, 5.937, 13.05], [5.506, 6.568, 13.028], [4.011, 0.949, 12.73], [7.74, 2.551, 11.935], [7.49, 2.324, 13.848], [0.479, 8.177, 16.938], [3.558, 2.522, 21.478], [8.91, 1.961, 15.05], [2.585, 5.371, 18.081], [9.255, 5.33, 12.385], [7.22, 0.422, 13.447], [1.574, 8.95, 18.223], [8.662, 3.64, 17.319], [9.292, 7.182, 16.197], [8.783, 9.283, 16.125], [4.697, 4.79, 16.021], [4.558, 9.379, 16.816], [6.662, 4.911, 11.663], [10.364, 3.981, 18.207], [0.668, 8.004, 13.899], [2.053, 1.593, 21.766], [1.471, 6.304, 14.322], [9.256, 9.952, 11.535], [4.919, 2.974, 16.142], [3.373, 2.249, 16.717], [3.196, 7.983, 17.668], [8.239, 7.53, 17.837], [2.989, 7.133, 12.586], [8.062, 6.728, 14.966], [2.946, 10.293, 17.432], [8.305, 6.715, 20.654], [5.197, 7.715, 16.351], [3.993, 9.223, 19.899], [2.795, 6.508, 15.467], [4.027, 6.217, 17.191], [3.878, 3.984, 20.158], [5.873, 10.122, 17.89], [7.715, 2.584, 18.551], [9.688, 0.454, 15.957], [5.284, 5.977, 18.512], [9.897, 5.832, 17.662]]}, "run_times": ["melt and quench of 2 cells with the learned potential PET-MAD, 64 runs (186 atoms): 3,165 to 6,610 s each on 4 vCPUs (AMD EPYC, Intel Xeon).", "r²SCAN relaxation, 128 runs (186 atoms): 113 to 1,153 s each on 16 vCPUs (AMD EPYC, Intel Xeon).", "HSE06 single point, 4 runs (186 atoms): 591 to 1,228 s each on 16 vCPUs (AMD EPYC, Intel Xeon)."]}